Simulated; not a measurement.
{"formula": "Rb2LiFeH6", "space_group": "P-3m1", "property": "altermagnetism and spin splitting", "method": {"name": "r²SCAN", "program": "dft", "known_error": "Its classing of a given order agreed with a second analysis for all 137 antiferromagnets in our tests, so it is as sure as the calculated order and structure."}, "notes": ["These values belong to the calculated collinear order, which may well not be the real one, and another order would have others.", "The remaining notes are on the crystal's structure and ground state.", "r²SCAN can choose the wrong magnetic order, or give one to a crystal that really has none."], "caution": "The crystal's structure or ground state is in some doubt; see the notes after the results.", "values": {"is_altermagnet": false, "largest_spin_moment_within_a_sphere_μB": 0.87}, "structure": {"cell": {"a": 5.867, "c": 4.804}, "sites": [["Rb", "2d", "1/3", "2/3", 0.2561], ["Li", "1a", 0, 0, 0], ["Fe", "1b", 0, 0, 0.5], ["H", "6i", 0.1273, 0.8727, 0.7004]], "relaxed_in": "r²SCAN", "starting_structure": "a calculated one, made by putting other elements into a structure from the Materials Project or the Crystallography Open Database and relaxing it with the learned potential PET-OMat"}, "ground_state": {"method": "r²SCAN", "program": "dft", "energy_above_hull_meV_per_atom": 0, "magnetic_order": "antiferromagnetic"}, "notes_on_the_results": {"notes": ["In the calculated order, spins are opposed in all of the Fe–Fe pairs at 4.80 Å and in 2/3 at 5.87 Å. The real crystal's pattern can be another.", "It isn't an altermagnet, since a translation takes one spin's atoms to the other's, which makes the two spins' bands the same at every k-point. None of the orders that were searched is one.", "The remaining notes are on the crystal's structure and ground state.", "In its magnetic order, a distortion strains the crystal by up to 0.3% and shifts atoms by up to 0.03 Å, which is averaged out in the structure that is given.", "Without a U, the gap in r²SCAN of a compound with moments on an open d shell can be several times too narrow."]}}